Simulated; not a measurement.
{"formula": "(NH4)2Fe3(P2O7)2·2H2O", "space_group": "P2_1/c", "property": "orbital make-up of the electronic states", "method": {"name": "r²SCAN+U+rVV10 (U = 2.5 eV on Fe), with Löwdin's projections of the states", "program": "our DFT code", "known_error": "In our tests on eleven compounds of Cr to Ni, VASP's U, which acts on other orbitals than our DFT code's, gave the d states 1 to 9 points more of the valence edge, in one made the lowest empty state another band's, and moved the d states' centre up by up to 0.4 eV and the anion's p down by up to 0.6 in the five where those were compared, while another choice of orbitals often changes a share by 10 to 60% of itself."}, "notes": ["Our DFT code projects the states on free atoms' orbitals, made orthogonal by Löwdin's method, and our own script averages over energy, so counts and shares are approximate.", "A shell's centre is the mean energy of the middle 80% of its filled states, over all its element's atoms, and its marks are the means around their 10% and 90% points. Its count includes its share of the bonds, so a formally empty shell has one too.", "Energies are from the valence-band top, and states are counted down to −12 eV. A shell may have gaps between its marks, so its centre is a mean and needn't be a level. Weight in a distant band can pull a mark far out, and the centre too.", "The U lowers the filled states of the shell that it acts on and raises the empty ones, so these figures depend on its size.", "The shares of the highest filled and the lowest empty state are means over any states that are degenerate with them. Those within 0.3 eV can differ, since a flatter band nearby can outweigh that state.", "The rest of the states lies in shells that aren't named, such as most elements' outer s, or in no orbital, as between the atoms. Most metals' empty p shells aren't projected on, so their neighbours' counts and shares take in part of that weight.", "The remaining notes are on the crystal's structure and ground state.", "In our tests on oxides, the gap in r²SCAN with a U missed measured ones by 0.5 eV on average, and was about as often too wide as too narrow.", "r²SCAN+U+rVV10 can choose the wrong magnetic order, or give one to a crystal that really has none."], "caution": "Some of these results are doubtful; see the notes after them.", "values": {"filled_shells": {"N 2p": {"electrons_per_atom": 4.2, "centre_eV": -8.94, "lower_mark_eV": -9.5, "upper_mark_eV": -6.0}, "H 1s": {"electrons_per_atom": 0.4, "centre_eV": -9.17, "lower_mark_eV": -9.7, "upper_mark_eV": -7.6}, "Fe 3d": {"electrons_per_atom": 6.2, "centre_eV": -3.36, "lower_mark_eV": -6.4, "upper_mark_eV": -0.4}, "P 3p": {"electrons_per_atom": 1.1, "centre_eV": -7.27, "lower_mark_eV": -10.7, "upper_mark_eV": -4.2}, "O 2p": {"electrons_per_atom": 5.1, "centre_eV": -5.11, "lower_mark_eV": -8.9, "upper_mark_eV": -2.6}}, "shares_within_0.3_eV_of_the_valence_band_top_percent": {"Fe 3d": 93, "O 2p": 6, "the rest": 1}, "shares_within_0.3_eV_of_the_conduction_band_bottom_percent": {"Fe 3d": 94, "O 2p": 2, "P 3p": 1, "H 1s": 1, "the rest": 3}, "shares_of_the_highest_filled_state_percent": {"Fe 3d": 95, "O 2p": 5, "the rest": 1}, "shares_of_the_lowest_empty_state_percent": {"Fe 3d": 47, "H 1s": 14, "O 2p": 2, "P 3p": 1, "the rest": 37}}, "structure": {"cell": {"a": 9.271, "b": 8.104, "c": 9.377, "beta": 99.44}, "sites": [["N", "4e", 0.4352, 0.2309, 0.0187], ["H", "4e", 0.2166, 0.0253, 0.7409], ["H", "4e", 0.3738, 0.5123, 0.2043], ["H", "4e", 0.3514, 0.1964, 0.5401], ["H", "4e", 0.4374, 0.1223, 0.0783], ["H", "4e", 0.4243, 0.203, 0.9115], ["H", "4e", 0.4637, 0.7113, 0.9476], ["Fe", "2a", 0, 0, 0], ["Fe", "4e", 0.1338, 0.6384, 0.9984], ["P", "4e", 0.0964, 0.2031, 0.2895], ["P", "4e", 0.3015, 0.5558, 0.7346], ["O", "4e", 0.003, 0.2088, 0.1396], ["O", "4e", 0.0394, 0.0784, 0.3876], ["O", "4e", 0.1278, 0.1297, 0.8605], ["O", "4e", 0.189, 0.6207, 0.6104], ["O", "4e", 0.2538, 0.1348, 0.2618], ["O", "4e", 0.2695, 0.507, 0.1617], ["O", "4e", 0.3008, 0.6474, 0.8758], ["O", "4e", 0.4542, 0.5386, 0.6991]], "relaxed_in": "r²SCAN+U+rVV10 (U = 2.5 eV on Fe)", "starting_structure": "a measured one from the Crystallography Open Database"}, "ground_state": {"method": "r²SCAN+U+rVV10", "program": "our DFT code", "energy_above_hull_meV_per_atom": 0, "magnetic_order": "antiferromagnetic"}, "notes_on_the_results": {"notes": ["What a shell has below the lowest energy that is counted, as in the 2s bands of N, O and F, is left out, so its count can be short. That limit may run through a band here, so the marks and centres of P 3p may depend on it.", "The remaining notes are on the crystal's structure and ground state.", "The electrons with a U may settle in several states, and this is the lowest that a search found in this cell."]}, "run_times": {"this_property": ["Our DFT code, r²SCAN+U+rVV10 single point with density of states (74 atoms, 3×3×3 k-mesh, 252-point k-mesh for the density of states, spin-polarised): 10 min on 16 vCPUs (AMD EPYC)."]}}